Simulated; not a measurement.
{"material": "amorphous Si₆₃N₂₂H₁₅ at 2.048 g/cm³", "family": "covalent amorphous films", "design": {"base": "Si", "second": "N", "second_percent": 22, "third": "H", "third_percent": 15, "fourth": null, "fourth_percent": 0, "packing": 83}, "nominal_atomic_percent": {"H": 15.0, "N": 22.0, "Si": 63.0}, "method": "One cell of this glass, which learned potentials quenched from the melt and DFT then relaxed. One cell's values scatter about the glass's. Springs hindered gas molecules from forming while it was hot, and where there is Si they also hinder any O from bonding to C or H. The density is an input. So fast a quench leaves far more dangling bonds than a real film has, and the composition may really crystallise or unmix. VASP then calculated the cells in r²SCAN+rVV10 at one k-point, without spin. A cell counts as relaxed if no force is over 0.15 eV/Å. A learned potential proposes how the ions follow a strain or a field, and directions in which it slides are pinned. That can leave one cell's modulus a fifth too high. The moduli are Voigt's averages, an upper bound. Neighbours are counted within 0.4 Å of the sum of their covalent radii but not across four-membered rings, and their means are over the atoms other than hydrogen. The mean bond length averages each kind of bond's median, and leaves out bonds to hydrogen. The formation energy is from the elements' crystals and molecules, whose runs had their own cutoff and k-meshes, with no correction. The electrons' responses are plain r²SCAN's. The spectrum is of independent electrons on a finer mesh, with the empty bands raised by HSE06's shift. The index is at 633 nm, from ε∞ in a finite field, with that spectrum's dispersion. A defect's absorption can pull a cell's index below √ε∞.", "check_against_measurements": {"summary": "Against measurements on deposited films, at their measured densities, this method's mean error, and its root-mean-square error in a change, were: Young's modulus 15% high and 31% (9 cases, and 4 with no value); index 31% high and 76% (10 cases, and 7 with no value); dielectric constant κ 4% low and 23% (13 cases, and 1 with no value). Over amorphous materials of all sorts, they were 1% high and 2% for 50 bond lengths, and 1% high and 13% for 53 coordination numbers. The index did no better than predicting no change. No formation energy or thermal conductivity was compared.", "properties": {"Young's modulus": {"bar": "missed, with an error in a change of 31%, against a bar of 22% and 143% for predicting no change", "least_change_taken_as_resolved": "37%"}, "dielectric constant κ": {"bar": "missed, with an error in a change of 23%, against a bar of 15% and 40% for predicting no change", "least_change_taken_as_resolved": "27%"}, "mean bond length": {"bar": "missed, with an error in a change of 2.7% among films, against a bar of 2% and 22% for predicting no change", "least_change_taken_as_resolved": "4%"}, "mean coordination number": {"bar": "missed, with an error in a change of 13% (15% among films), against a bar of 10% and 69% for predicting no change", "least_change_taken_as_resolved": "17%"}}, "failed": {"refractive index": "an error in a change of 76%, against a bar of 3.5% and 18% for predicting no change"}}, "atoms_in_the_cell": {"H": 17, "N": 25, "Si": 71}, "density_g_per_cm3": 2.048, "youngs_modulus_gpa": 88.028, "mean_coordination": 3.594, "mean_bond_length_angstrom": 2.127, "formation_energy_ev_per_atom": -0.173, "pressure_gpa": -4.624, "bulk_modulus_gpa": 47.191, "shear_modulus_gpa": 37.014, "hse06_gap_between_levels_at_gamma_ev": 0.318, "failures": ["It gave no response to a field. Its ε∞ was very uneven or far too large, as a level in the gap can make it, and is left out."], "structure_from_the_learned_potential": {"cubic_cell_side_angstrom": 12.417, "positions_angstrom": {"H": [[10.259, 4.09, 6.447], [9.564, 8.858, 6.928], [7.054, 7.228, 7.182], [0.784, 5.42, 7.035], [6.775, 9.332, 5.725], [10.694, 0.502, 6.163], [8.55, 0.451, 6.655], [1.657, 7.729, 7.011], [9.908, 1.44, 8.74], [8.628, 7.497, 9.603], [9.802, 11.11, 7.795], [6.468, 6.887, 12.084], [3.573, 12.189, 5.339], [8.577, 2.035, 6.175], [11.519, 5.375, 4.841], [0.042, 3.432, 1.852], [1.746, 11.534, 2.516]], "N": [[10.192, 3.466, 10.297], [5.66, 0.194, 11.396], [6.176, 3.004, 11.553], [0.0, 4.131, 11.688], [3.593, 1.765, 0.216], [5.348, 4.441, 9.215], [7.702, 2.768, 9.139], [8.582, 0.902, 10.928], [6.636, 0.214, 8.76], [12.273, 1.462, 10.47], [7.782, 5.183, 10.471], [3.456, 11.416, 0.542], [4.214, 2.054, 9.769], [1.66, 7.625, 5.999], [3.045, 3.413, 7.473], [2.443, 0.08, 10.581], [1.805, 1.1, 8.385], [0.495, 3.656, 8.85], [7.651, 10.716, 10.645], [4.419, 8.956, 4.639], [7.834, 7.932, 10.07], [5.919, 11.42, 4.437], [0.868, 0.217, 0.428], [8.03, 1.317, 6.631], [5.641, 2.488, 7.352]], "Si": [[9.596, 0.13, 12.206], [9.515, 9.697, 8.155], [5.041, 0.039, 5.593], [1.506, 7.713, 0.01], [12.06, 8.713, 3.456], [5.525, 4.198, 2.242], [7.034, 1.705, 7.962], [2.2, 8.688, 10.292], [5.986, 9.686, 4.52], [2.905, 7.275, 2.025], [10.335, 8.778, 12.105], [0.449, 2.47, 5.406], [0.721, 5.392, 8.531], [4.629, 7.242, 5.005], [10.899, 3.892, 5.107], [12.327, 9.179, 1.079], [6.744, 3.853, 10.089], [8.561, 10.42, 12.151], [4.949, 6.153, 9.221], [3.572, 11.337, 2.29], [2.575, 6.264, 5.311], [10.981, 12.02, 3.188], [11.87, 6.41, 3.436], [0.929, 0.311, 9.687], [3.339, 0.666, 9.195], [10.188, 6.391, 0.16], [2.587, 6.536, 9.5], [0.302, 10.636, 6.555], [11.921, 0.21, 5.362], [5.817, 11.918, 2.765], [2.153, 3.275, 3.795], [9.165, 2.132, 9.808], [2.536, 0.307, 12.277], [4.953, 11.091, 12.051], [5.176, 11.902, 7.994], [11.368, 6.546, 9.601], [3.1, 9.267, 3.531], [6.811, 6.675, 10.654], [5.566, 7.407, 7.254], [3.831, 2.333, 1.92], [7.143, 12.367, 10.416], [1.472, 2.67, 7.725], [11.104, 8.949, 9.747], [9.737, 6.223, 2.517], [5.344, 2.487, 5.632], [11.877, 1.034, 12.135], [1.29, 9.097, 5.105], [7.038, 1.431, 2.386], [0.396, 11.46, 1.669], [6.982, 3.145, 0.713], [11.673, 3.221, 0.598], [6.851, 3.225, 3.93], [3.415, 3.929, 5.767], [7.553, 9.514, 9.38], [12.345, 5.926, 11.728], [9.392, 3.177, 1.393], [1.642, 5.61, 3.251], [10.136, 9.91, 3.958], [9.077, 4.148, 3.506], [5.426, 9.543, 8.392], [4.484, 3.163, 8.455], [6.625, 8.487, 2.566], [8.922, 8.395, 2.786], [0.543, 10.328, 9.008], [4.903, 1.81, 11.38], [6.611, 10.34, 1.148], [9.548, 5.118, 10.618], [9.307, 0.903, 1.99], [4.36, 9.464, 10.427], [5.139, 6.572, 2.683], [11.994, 3.193, 10.249]]}}, "structure_relaxed_by_dft": {"cubic_cell_side_angstrom": 12.417, "positions_angstrom": {"H": [[10.285, 4.195, 6.484], [9.53, 8.764, 6.983], [7.141, 7.271, 7.083], [0.784, 5.439, 7.029], [6.86, 9.295, 5.732], [10.681, 0.65, 6.099], [8.561, 0.352, 6.656], [1.663, 7.894, 7.017], [9.973, 1.427, 8.733], [8.704, 7.691, 10.227], [9.668, 11.048, 7.831], [6.338, 6.657, 12.106], [3.644, 12.141, 5.282], [8.527, 1.899, 6.044], [11.52, 5.464, 4.889], [0.017, 3.405, 1.867], [1.488, 11.377, 2.594]], "N": [[10.214, 3.468, 10.282], [5.673, 0.202, 11.398], [6.17, 2.987, 11.526], [0.008, 4.135, 11.701], [3.541, 1.751, 0.164], [5.377, 4.391, 9.17], [7.733, 2.731, 9.113], [8.607, 0.9, 10.92], [6.643, 0.193, 8.757], [12.297, 1.48, 10.466], [7.786, 5.15, 10.452], [3.496, 11.465, 0.551], [4.2, 2.02, 9.738], [1.605, 7.722, 6.012], [3.07, 3.366, 7.419], [2.406, 0.045, 10.537], [1.791, 1.099, 8.36], [0.527, 3.663, 8.839], [7.652, 10.727, 10.638], [4.455, 9.03, 4.685], [7.717, 7.943, 10.227], [6.049, 11.415, 4.429], [0.842, 0.186, 0.406], [8.045, 1.222, 6.62], [5.669, 2.443, 7.326]], "Si": [[9.615, 0.108, 12.19], [9.437, 9.62, 8.193], [5.104, 0.013, 5.547], [1.492, 7.726, 0.054], [12.036, 8.731, 3.442], [5.501, 4.104, 2.284], [7.064, 1.664, 7.939], [2.169, 8.52, 10.315], [6.064, 9.676, 4.536], [2.898, 7.411, 2.076], [10.364, 8.783, 12.099], [0.446, 2.563, 5.375], [0.79, 5.41, 8.539], [4.59, 7.29, 5.041], [10.914, 3.999, 5.136], [12.305, 9.167, 1.078], [6.764, 3.81, 10.056], [8.578, 10.395, 12.135], [4.959, 6.101, 9.132], [3.735, 11.692, 2.291], [2.52, 6.347, 5.369], [10.957, 12.039, 3.175], [11.859, 6.43, 3.339], [0.89, 0.303, 9.64], [3.326, 0.632, 9.16], [10.178, 6.389, 0.178], [2.656, 6.326, 9.717], [0.053, 10.633, 6.43], [11.909, 0.32, 5.298], [6.001, 11.858, 2.715], [2.134, 3.342, 3.736], [9.204, 2.119, 9.792], [2.508, 0.278, 12.234], [4.959, 11.104, 12.037], [5.21, 11.867, 7.964], [11.43, 6.545, 9.65], [3.153, 9.514, 3.594], [6.755, 6.598, 10.67], [5.649, 7.367, 7.218], [3.644, 2.108, 1.939], [7.151, 12.371, 10.419], [1.472, 2.674, 7.698], [11.114, 8.924, 9.738], [9.674, 6.292, 2.538], [5.391, 2.479, 5.606], [11.878, 1.036, 12.112], [1.292, 9.179, 5.045], [7.132, 1.41, 2.376], [0.327, 11.434, 1.64], [6.955, 3.121, 0.697], [11.664, 3.225, 0.596], [6.922, 3.183, 3.927], [3.412, 3.924, 5.73], [7.493, 9.471, 9.438], [12.374, 5.937, 11.781], [9.408, 3.211, 1.381], [1.65, 5.69, 3.275], [10.179, 9.955, 4.126], [9.094, 4.193, 3.499], [5.402, 9.494, 8.37], [4.505, 3.117, 8.422], [6.633, 8.436, 2.567], [8.92, 8.483, 2.858], [0.475, 10.367, 8.903], [4.879, 1.801, 11.359], [6.665, 10.253, 1.113], [9.554, 5.116, 10.618], [9.366, 0.926, 1.956], [4.172, 9.629, 10.321], [5.092, 6.536, 2.739], [12.021, 3.21, 10.239]]}}, "run_times": ["melt and quenches on learned NEPs in LAMMPS, and an anneal on PET-MAD-S 1.6, 6 runs (113 to 114 atoms): 2,603 to 6,301 s each on 4 vCPUs (AMD EPYC, Intel Xeon).", "r²SCAN+rVV10 relaxation in VASP, 6 runs (113 to 114 atoms): 687 to 2,505 s each on 16 vCPUs (AMD EPYC).", "r²SCAN response to a field in VASP, 4 runs (113 to 114 atoms): 2,425 to 3,108 s each on 16 vCPUs (AMD EPYC).", "r²SCAN+rVV10 force constants in VASP, 3 runs (113 to 114 atoms): 1,004 to 1,307 s each on 16 vCPUs (AMD EPYC).", "r²SCAN+rVV10 elastic constants in VASP, 6 runs (113 to 114 atoms): 1,126 to 2,135 s each on 16 vCPUs (AMD EPYC, Intel Xeon).", "HSE06 levels in VASP, 4 runs (113 to 114 atoms): 142 to 451 s each on 16 vCPUs (AMD EPYC).", "r²SCAN optical spectrum in VASP, 4 runs (113 to 114 atoms): 458 to 951 s each on 16 vCPUs (AMD EPYC, Intel Xeon).", "r²SCAN+rVV10 force constants in VASP, with no result: 951 s on 16 vCPUs (AMD EPYC)."]}